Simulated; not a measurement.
{"formula": "La2Cu3Ag", "space_group": "Fmmm", "property": "plasma frequency and Fermi velocity", "method": {"name": "r²SCAN", "program": "The DFT code and BoltzTraP2 26.3.1", "known_error": "In our tests on 28 metals, its plasma frequencies missed the measured ones by 13% in the median and were mostly too high, most of all in the magnets Fe and FeSn, at 1.7 and 2.6 times the measured."}, "notes": ["BoltzTraP2 interpolated the bands from 15319 irreducible k-points. The sums over the Fermi surface are at 300 K, without spin–orbit coupling. The plasma frequency is Drude's, unscreened. All electrons are taken to have one mean free path λ, which isn't calculated. Correlations that make electrons heavier are left out."], "values": {"plasma_frequency_eV": 4.57, "rms_fermi_velocity_1e5_m_per_s": 5.44, "resistivity_times_mean_free_path_1e-16_ohm_m2": 13.5, "lowest_plasma_frequency_eV": 3.8, "highest_plasma_frequency_eV": 4.98, "resistivity_times_mean_free_path_along_best_axis_1e-16_ohm_m2": 11.6, "resistivity_times_mean_free_path_along_worst_axis_1e-16_ohm_m2": 18.3}, "structure": {"cell": {"a": 7.738, "b": 8.855, "c": 15.276}, "sites": [["La", "8f", 0.25, 0.25, 0.25], ["La", "8g", 0.2467, 0, 0], ["Cu", "8i", 0, 0, 0.1617], ["Cu", "16m", 0, 0.2418, 0.0808], ["Ag", "8i", 0, 0, 0.3335]], "relaxed_in": "r²SCAN", "starting_structure": "a calculated one from the Alexandria database"}, "ground_state": {"method": "r²SCAN", "program": "dft", "energy_above_hull_meV_per_atom": 20, "magnetic_order": "none"}, "notes_on_the_results": {"notes": ["The plasma frequency is 4.98 eV along c, 4.83 along b and 3.80 along a, with a root mean square of 4.57. On their own k-mesh, these sums have 0.59 states per eV and atom at the Fermi level.", "The resistivity times λ is 11.6 × 10⁻¹⁶ Ω m² along c, 12.3 along b and 18.3 along a, with a harmonic mean of 13.5."]}, "run_times": {"this_property": ["r²SCAN single point with band energies, 43 runs (12 atoms, 189 k-points): from 13 s (bands at 62 k-points) to 1.7 min (bands at 664 k-points) on 16 vCPUs (AMD EPYC), summing to 38 min.", "BoltzTraP2, band interpolation and Boltzmann transport, 5 runs (12 atoms, 7 bands): from 5 s (62 irreducible k-points) to 52 s (2,657 irreducible k-points) on 4 vCPUs (AMD EPYC), summing to 80 s.", "BoltzTraP2, band interpolation and Boltzmann transport, 2 runs (12 atoms, 7 bands): 3.8 min (7,406 irreducible k-points) and 24 min (15,319 irreducible k-points) on 32 vCPUs.", "Together these used 25 vCPU-hours."]}}